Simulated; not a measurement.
{"formula": "CaMgAg2Ga2", "space_group": "P-3m1", "property": "Bader charges", "method": {"name": "r²SCAN, with Bader's analysis of the density", "program": "our DFT code", "known_error": "In our tests on over 100 crystals, our DFT code's and VASP's mean charges of an element differed by 0.01 e in the median, and by about 0.3 e at most, in perchlorates, where our DFT code's match a calculation with all the electrons."}, "notes": ["A Bader charge is not an oxidation state: in a salt it's usually smaller, and in an alloy it also counts how the atoms share the space.", "Our own script averages the atoms' charges, and gives any maximum of the density on a bond between two like atoms of a non-metal or metalloid to those atoms.", "Electrons between the atoms, as in an electride, count as an atom's unless the density has a maximum there."], "structure": {"cell": {"a": 4.472, "c": 7.107}, "sites": [["Ca", "1a", 0, 0, 0], ["Mg", "1b", 0, 0, 0.5], ["Ag", "2d", "1/3", "2/3", 0.3123], ["Ga", "2d", "1/3", "2/3", 0.7217]], "relaxed_in": "r²SCAN", "starting_structure": "a calculated one from the Alexandria database"}, "values": {"mean_charges_e": {"Ca": 1.42, "Mg": 1.58, "Ag": -1.04, "Ga": -0.46}, "mean_basin_volumes_Å3": {"Ca": 15.1, "Mg": 6.3, "Ag": 26.9, "Ga": 23.9}}, "ground_state": {"method": "r²SCAN", "program": "our DFT code", "energy_above_hull_meV_per_atom": 68, "magnetic_order": "none"}, "run_times": {"this_property": ["Our DFT code, r²SCAN single point with Bader charges (6 atoms, 847 k-points): 14 s on 4 vCPUs (AMD EPYC)."]}}